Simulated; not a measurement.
{"formula": "Ba3Ca2Mg7", "space_group": "R-3m", "property": "optical response and colour of a metal", "method": {"name": "r²SCAN", "program": "dft", "known_error": "In our tests on 21 metals, its reflectance near 633 nm missed the measured one by 4 percentage points in the median, but by 19 to 28 in copper, TiN and AuAl₂, and in an earlier test by 38 in VN."}, "notes": ["The spectrum is that of independent particles, without local fields or spin–orbit coupling. The free electrons' damping isn't calculated, but taken as 0.1 eV. The transitions between bands are smeared by 0.1 eV, and their lifetimes, which would smooth peaks and dips, are left out.", "A reflectance is a flat surface's at normal incidence, and the colour is that of its mirror reflection in daylight. They and ε are means over polarisations. The film is free-standing and has that mean ε, and the sunlight is AM1.5G. The sphere is far smaller than the wavelength, and a value for a range is a mean over photon energy.", "The lowest plasmon is taken as the first energy at which ε₁ rises through zero with an ε₂ under 2, or under 5 if that zero is sharp. The strongest peak of energy loss can lie far higher. Over 8 eV ε₁ often grazes zero, so the plasmon can be many eV wide, and another zero could have counted. Its energy hasn't been tested against measurement."], "structure": {"cell": {"a": 6.753, "c": 32.183}, "sites": [["Ba", "3a", 0, 0, 0], ["Ba", "6c", 0, 0, 0.1391], ["Ca", "6c", 0, 0, 0.3323], ["Mg", "3b", 0, 0, 0.5], ["Mg", "18h", 0.1658, 0.8342, 0.42]], "relaxed_in": "r²SCAN", "starting_structure": "a calculated one from the Alexandria database"}, "values": {"unscreened_plasma_energy_of_free_electrons_eV": 2.65, "least_unscreened_plasma_energy_over_polarisations_eV": 2.5, "polarisation_of_plasmon_and_onset": "none, as they are those of the mean ε", "lowest_plasmon_eV": 8.79, "interband_onset_eV": null, "reflectance_percent": {"450 nm": 58, "550 nm": 58, "633 nm": 60, "650 nm": 62}, "permittivity_at_633_nm": {"ε1": -7.0, "ε2": 9.2}, "interband_ε2": {"0.5 eV": 97, "0.75 eV": 53, "1 eV": 32, "1.25 eV": 18, "1.5 eV": 12, "2 eV": 9.1, "3 eV": 5.6, "5 eV": 1.8}, "plasmonic_quality_−ε1/ε2_at_633_nm": 0.76, "colour_CIELAB": {"L*": 81, "a*": 0, "b*": 0, "C*": 1}, "sunlight_absorbed_by_an_opaque_piece_percent": 32, "daylight_through_a_10_nm_film_percent": 41, "width_of_hyperbolic_range_eV": 0.0, "absorption_of_a_small_sphere_in_water_um2_per_um3": {"400 to 700 nm": 32, "700 to 1350 nm": 6.2}, "mean_interband_ε2_from_800_to_2500_nm": 37}, "ground_state": {"method": "r²SCAN", "program": "dft", "energy_above_hull_meV_per_atom": 53, "magnetic_order": "none"}, "notes_on_the_results": {"notes": ["The free electrons' plasma energy is 2.65 eV (2.7 across c and 2.5 along c). With the transitions between bands, the lowest plasmon lies at 8.79 eV, where the mean ε₁ rises through zero and ε₂, with the free electrons' part, is 0.21.", "The mean ε₂ of the transitions between bands is already over 1 at 0.3 eV, the lowest energy that is looked at, so no onset is given. A clear window, in which it stays under 1 just above the plasmon, is looked for only where the plasmon lies under 5 eV.", "At 633 nm, by axis, ε is −8.5 + 10i across c and −4.0 + 7.5i along c. Depending on the polarisation, it reflects 65% across c and 52% along c, a contrast of 13 points.", "Between 0.5 and 5 eV, a small sphere of it in water absorbs with its most prominent peak at 4.80 eV, where its cross-section for each volume is 204 μm² per μm³ and ε is −2.7 + 2.0i for the polarisation that absorbs most. The sphere's plasmon needs ε₁ near −3.5 and a small ε₂."]}, "run_times": {"this_property": ["r²SCAN single point with independent-particle optics (12 atoms, 196 k-points, 199 bands, k·p interpolation between the k-points): 85 s on 4 vCPUs (AMD EPYC)."]}}